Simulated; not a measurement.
{"material": "V(110) on ZrO₂(111) (baddeleyite structure)", "family": "metal films on oxides and halides", "design": {"metal": "V(110)", "substrate": "ZrO2(111)"}, "interface": "V(110) on ZrO₂(111) (baddeleyite structure)", "metal_structure": "bcc", "model": "A clean film on a clean face, at 0 K. It is strained to a common cell with at least six of its atoms to a layer, and never to a smaller one or a multiple of that, even where the two lattices match, so it usually meets the face at many different sites. The work of adhesion is the work to part them, or twice the metal's surface energy if that is less. The contact angle follows from it by the Young–Dupré equation.", "method": "r²SCAN+rVV10 with PAW at 450 eV, in the DFT code. The learned potential PET-MAD searched for the face's reconstruction and the film's placing, and DFT relaxed the lowest that it found, with the ceramic's lower half held and the film's outer layers rigid. There is no dipole correction. Each material's crystal and surface energy, and an insulator's band edges, were calculated once beforehand, and aren't among this design's timed runs.", "check_against_measurements": {"summary": "The work of adhesion was compared with published wetting, mostly read at second hand (Harding 1970, Ogino 1973, Li 1992, Gladkikh 2015, and others). Nearly all is of liquid drops, whose works were divided by 0.78, the median ratio of the liquids' measured tensions to the calculated surface energies. On 46 pairs, changes were 0.73 J/m² off, against 0.84 for predicting none, but changes of substrate alone were no better than predicting none, and Fe, Co and Ni on silica came out about 1 J/m² too low. So the least change is supported only for a change of metal. A single contact angle, fitted to all pairs, does better, at 0.60. Pairs that reacted in the laboratory were left out, though some are allowed here, such as Ti on MgO. The angle was not scored, and the height and the barrier are unchecked. Three pairs that were found later, on Y₂O₃ and BaTiO₃, were missed by 0.4 to 0.6 J/m², and leave those figures nearly as they are. Only 16 of the listed crystals were compared, so the rest are unchecked, as are films of Sb, Bi and compounds.", "properties": {"work of adhesion": {"bar": "missed, with an error in a change of 0.73 J/m² where at most 0.45 was allowed, and 73% of signs right where 80% were needed", "least_change_taken_as_resolved": "0.8 J/m²"}}, "failed": {"a work of adhesion's change between two substrates": "an error in a change of 0.68 J/m², against a bar of 0.45 and 0.60 for predicting no change"}}, "warnings": ["A barrier below about 1 eV may be no barrier at all, since r²SCAN's Fermi level stops near its own conduction edge, which lies up to 0.8 eV below HSE06's."], "work_of_adhesion_J_per_m2": 2.49, "work_to_part_J_per_m2": 2.49, "work_to_part_before_sides_relax_J_per_m2": 3.76, "work_to_part_by_PET_MAD_J_per_m2": 2.26, "given_back_as_sides_relax_J_per_m2": {"film": 0.3, "ceramic": 0.98}, "contact_angle_degrees": 99, "metal_surface_energy_J_per_m2": 2.92, "ceramic_surface_energy_mean_of_both_faces_J_per_m2": 1.57, "first_layer_above_highest_ceramic_atom_angstrom": 1.33, "first_layer_to_nearest_ceramic_atom": {"V–O": {"least_angstrom": 1.95, "mean_angstrom": 2.15, "film_atoms": 8, "film_atoms_near_the_least": 7, "near_means_within_angstrom": 0.35}, "V–Zr": {"least_angstrom": 2.65, "mean_angstrom": 3.0, "film_atoms": 8, "film_atoms_near_the_least": 3, "near_means_within_angstrom": 0.35}}, "in_the_top_angstrom_of_a_cell_of_the_bare_face": "4 O and 1 Zr", "area_angstrom2": 49.4, "film_principal_strains": [0.047, -0.0578], "angle_as_laid_between_film_shortest_in_plane_bond_and_face_shortest_repeat_degrees": 19.7, "k_mesh": [4, 4, 1], "electron_barrier_with_HSE06_edges_eV": 0.95, "ceramic_HSE06_gap_on_its_mesh_eV": 5.23, "barrier_range_over_the_middle_atoms_eV": 0.65, "barrier_definition": "The bulk's HSE06 conduction edge, lined up on the electrostatic potential at the slab's middle atoms, less the slab's r²SCAN+rVV10 Fermi level. The range is the span of those atoms' line-ups. That span is between single sites of a thin, relaxed slab, and isn't the mean's error. In 173 test designs the innermost atoms alone moved the mean by at most about 0.25 eV.", "bulk_HSE06_and_r2SCAN_edges_seconds_on_16_CPUs": 103, "crystals": ["ZrO₂ is indexed in P21/c, with a = 5.131 Å, b = 5.232 Å, c = 5.290 Å, β = 99.2°, as DFT relaxed it."], "structure_relaxed_by_PET_MAD": {"cell_angstrom": [[7.328, 0.0, 0.0], [-3.144, 6.743, 0.0], [0.0, 0.0, 26.877]], "elements": ["O", "O", "O", "O", "Zr", "Zr", "Zr", "Zr", "O", "O", "O", "O", "O", "O", "O", "O", "Zr", "Zr", "Zr", "Zr", "O", "O", "O", "O", "O", "O", "O", "O", "Zr", "Zr", "Zr", "Zr", "O", "O", "O", "O", "V", "V", "V", "V", "V", "V", "V", "V", "V", "V", "V", "V", "V", "V", "V", "V", "V", "V", "V", "V", "V", "V", "V", "V", "V", "V", "V", "V", "V", "V", "V", "V"], "positions_angstrom": [[3.321, 3.567, 5.5], [-1.075, 2.902, 5.769], [1.007, 5.459, 5.839], [-2.502, 6.27, 6.024], [2.987, 5.273, 6.437], [-0.751, 4.881, 6.503], [4.346, 2.312, 6.693], [0.361, 1.599, 6.773], [5.783, 0.697, 7.093], [2.43, 1.574, 7.156], [4.626, 4.116, 7.619], [0.308, 3.471, 7.751], [-0.534, 5.826, 8.326], [2.45, 5.175, 8.499], [0.43, 0.945, 8.73], [4.364, 1.859, 8.908], [2.452, 0.882, 9.282], [5.877, 0.402, 9.359], [0.571, 4.445, 9.516], [4.016, 3.956, 9.605], [2.121, 2.989, 9.969], [-1.311, 4.022, 10.218], [0.876, 6.421, 10.367], [3.678, 5.691, 10.656], [6.285, 1.401, 11.181], [1.837, 0.776, 11.404], [4.067, 3.074, 11.605], [0.704, 4.138, 11.876], [-1.301, 3.195, 12.224], [2.23, 2.711, 12.228], [4.155, 6.726, 12.357], [0.188, 6.192, 12.374], [-1.626, 5.289, 12.716], [2.298, 6.254, 13.44], [0.054, 1.944, 13.554], [3.144, 1.232, 13.62], [8.177, 6.567, 14.963], [5.731, 5.341, 14.743], [10.522, 4.906, 14.849], [8.022, 9.204, 14.979], [5.672, 8.033, 14.924], [3.247, 7.309, 14.971], [8.396, 3.944, 14.963], [3.114, 9.681, 15.086], [9.485, 5.598, 17.09], [7.16, 4.756, 17.048], [4.772, 3.944, 17.076], [9.229, 8.124, 17.073], [6.859, 7.275, 17.075], [4.514, 6.428, 17.043], [6.614, 9.824, 17.046], [4.291, 8.95, 17.121], [8.186, 6.44, 19.273], [5.831, 5.597, 19.273], [10.804, 4.754, 19.273], [7.923, 8.968, 19.273], [5.568, 8.125, 19.273], [3.213, 7.282, 19.273], [8.449, 3.911, 19.273], [2.95, 9.811, 19.273], [9.495, 5.597, 21.377], [7.14, 4.754, 21.377], [4.785, 3.911, 21.377], [9.232, 8.125, 21.377], [6.877, 7.282, 21.377], [4.522, 6.44, 21.377], [6.614, 9.811, 21.377], [4.259, 8.968, 21.377]]}, "structure_relaxed_by_DFT": {"cell_angstrom": [[7.328, 0.0, 0.0], [-3.144, 6.743, 0.0], [0.0, 0.0, 26.877]], "elements": ["O", "O", "O", "O", "Zr", "Zr", "Zr", "Zr", "O", "O", "O", "O", "O", "O", "O", "O", "Zr", "Zr", "Zr", "Zr", "O", "O", "O", "O", "O", "O", "O", "O", "Zr", "Zr", "Zr", "Zr", "O", "O", "O", "O", "V", "V", "V", "V", "V", "V", "V", "V", "V", "V", "V", "V", "V", "V", "V", "V", "V", "V", "V", "V", "V", "V", "V", "V", "V", "V", "V", "V", "V", "V", "V", "V"], "positions_angstrom": [[3.321, 3.567, 5.5], [-1.075, 2.902, 5.769], [1.007, 5.459, 5.839], [-2.502, 6.27, 6.024], [2.987, 5.273, 6.437], [-0.751, 4.881, 6.503], [4.346, 2.312, 6.693], [0.361, 1.599, 6.773], [5.783, 0.697, 7.093], [2.43, 1.574, 7.156], [4.626, 4.116, 7.619], [0.308, 3.471, 7.751], [-0.534, 5.826, 8.326], [2.45, 5.175, 8.499], [0.43, 0.945, 8.73], [4.364, 1.859, 8.908], [2.452, 0.882, 9.282], [5.877, 0.402, 9.359], [0.571, 4.445, 9.516], [4.032, 3.958, 9.621], [2.118, 2.989, 9.959], [-1.301, 4.005, 10.187], [0.874, 6.422, 10.354], [3.672, 5.681, 10.645], [6.277, 1.396, 11.164], [1.83, 0.774, 11.372], [4.07, 3.065, 11.597], [0.708, 4.135, 11.86], [-1.284, 3.185, 12.235], [2.23, 2.697, 12.212], [4.145, 6.721, 12.358], [0.18, 6.202, 12.384], [-1.635, 5.269, 12.64], [2.282, 6.246, 13.416], [0.127, 1.947, 13.512], [3.171, 1.259, 13.561], [8.153, 6.555, 14.933], [5.737, 5.349, 14.684], [10.524, 4.909, 14.836], [8.056, 9.208, 14.92], [5.686, 8.04, 14.913], [3.241, 7.33, 14.929], [8.38, 3.973, 14.868], [3.129, 9.692, 15.054], [9.467, 5.612, 17.023], [7.144, 4.745, 17.01], [4.764, 3.942, 17.018], [9.231, 8.153, 17.04], [6.851, 7.275, 17.031], [4.519, 6.409, 17.01], [6.616, 9.84, 17.008], [4.318, 8.927, 17.085], [8.18, 6.431, 19.168], [5.825, 5.588, 19.168], [10.798, 4.745, 19.168], [7.917, 8.96, 19.168], [5.562, 8.117, 19.168], [3.207, 7.274, 19.168], [8.443, 3.902, 19.168], [2.944, 9.803, 19.168], [9.489, 5.588, 21.272], [7.134, 4.745, 21.272], [4.779, 3.902, 21.272], [9.226, 8.117, 21.272], [6.871, 7.274, 21.272], [4.516, 6.431, 21.272], [6.608, 9.803, 21.272], [4.253, 8.96, 21.272]]}, "run_times": ["search of a film's placings with PET-MAD (68 atoms): 62 s on 16 vCPUs (Intel Xeon).", "r²SCAN+rVV10 relaxation of a slab, 5 runs (32 to 68 atoms): 61 to 314 s each on 16 vCPUs (AMD EPYC).", "r²SCAN+rVV10 levels of a slab (68 atoms): 53 s on 16 vCPUs (AMD EPYC)."]}